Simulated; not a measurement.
{"formula": "BeS", "space_group": "F-43m", "property": "the gap and the moments in a hybrid functional", "method": {"name": "a hybrid functional, starting from the crystal as relaxed in r²SCAN", "program": "dft", "settings": {"hybrid": "r2SCANh"}, "run_in": "r²SCANh", "as_run": ["The DFT code calculated the crystal as relaxed in r²SCAN, with no atom moved, in r²SCANh, which has 10% exact exchange at every range, with the rest of exchange and correlation from r²SCAN."], "in_general": "Bands and any moments are made self-consistent in the hybrid from the ground state's magnetic order, with atoms held and without spin–orbit coupling. The less a crystal screens, the more exact exchange it needs. In our tests against 125 nonmagnetic solids' measured gaps, HSE06 was mostly nearer where PBE0 gave under 5 eV, which averaged 0.5 too wide. PBE0 was nearer above. Beyond 6.5 eV both fell short. The DFT code gives the levels and the moments, and our own scripts find the band edges among them."}, "notes": ["The DFT code calculated the crystal as relaxed in r²SCAN, with no atom moved, in r²SCANh, which has 10% exact exchange at every range, with the rest of exchange and correlation from r²SCAN."], "structure": {"cell": {"a": 4.869}, "sites": [["Be", "4a", 0, 0, 0], ["S", "4c", 0.25, 0.25, 0.25]], "relaxed_in": "r²SCAN", "starting_structure": "a measured one from the Crystallography Open Database"}, "values": {"band_gap_by_r²SCANh_in_eV": 4.17}, "notes_on_the_results": {"notes": ["Band gap (r²SCANh): 4.17 eV, indirect, from Γ to X. The least direct gap is 6.88 eV, at a point near k = (0.09, 0.03, 0). r²SCAN's own gap is 3.59 eV, and its least direct gap is 6.21 eV. Here k is in the reciprocal axes of the conventional cell."]}, "run_times": {"this_calculation": ["r²SCANh single point with band energies (2 atoms, 6×6×6 k-mesh, bands at 2 k-points): 2 s on 16 vCPUs (Intel Xeon)."]}}